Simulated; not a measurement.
{"formula": "SrZrO3", "space_group": "R-3c", "property": "dielectric response", "method": {"name": "r²SCAN perturbation theory, at 0 K", "program": "dft"}, "notes": ["The indices and the reflectance, at normal incidence, hold well below the gap and above the vibrations, and the polarisability is by Clausius and Mossotti's relation. A single permittivity is a mean over directions, and the single index and the reflectance follow from the mean electronic permittivity. The principal indices are listed lowest first, and the birefringence is their spread.", "Tensors have x along a and y in the plane of a and b, and a Born tensor is that of the atom at its site's listed position, with a row for each direction of the field.", "The listed frequencies are harmonic, at Γ and transverse, with each degenerate set given once, and a negative one is imaginary. Stability away from Γ wasn't calculated.", "The remaining notes are on the crystal's structure and ground state.", "The gap in r²SCAN is typically 20 to 30% too narrow, by our tests."], "values": {"static_permittivity": null, "electronic_permittivity": 4.24, "ionic_permittivity": null, "refractive_index": 2.06, "principal_refractive_indices": [2.038, 2.068, 2.068], "birefringence": 0.03, "reflectance_below_the_gap": 0.12, "electronic_polarisability_Å3_per_formula_unit": 8.64, "static_permittivity_tensor": null, "electronic_permittivity_tensor": [[4.28, 0, 0], [0, 4.28, 0], [0, 0, 4.15]], "born_charges_e": [{"site": "Sr", "mean": 2.48, "tensor": [[2.54, 0, 0], [0, 2.54, 0], [0, 0, 2.36]]}, {"site": "Zr", "mean": 5.86, "tensor": [[5.94, -0.41, 0], [0.41, 5.94, 0], [0, 0, 5.71]]}, {"site": "O", "mean": -2.78, "tensor": [[-1.99, 0, 0], [0, -3.67, -1.29], [0, -1.35, -2.69]]}], "infrared_active_frequencies_cm-1": [32, 124, 194, 211, 235, 324, 490, 519], "permittivity_that_each_adds": null, "other_optical_frequencies_cm-1": [-40, 85, 166, 258, 285, 326, 364, 408, 554, 801], "highest_polar_longitudinal_frequency_cm-1": 722}, "structure": {"cell": {"a": 5.837, "c": 14.178}, "sites": [["Sr", "6a", 0, 0, 0.25], ["Zr", "6b", 0, 0, 0], ["O", "18e", 0.4324, 0, 0.25]], "relaxed_in": "r²SCAN", "starting_structure": "a calculated one from the Open Quantum Materials Database"}, "ground_state": {"method": "r²SCAN", "program": "dft", "energy_above_hull_meV_per_atom": 7, "magnetic_order": "none"}, "notes_on_the_results": {"notes": ["The static permittivity is too unsure to count as a result. A vibration at Γ is imaginary, at 40i cm⁻¹, so in r²SCAN the crystal would distort, unless zero-point motion or heat holds it. The ions' response holds only at a minimum. Moving the atoms along the vibration at 40i cm⁻¹ would lower the space group to C2/c, or further, depending on how its components are combined. As calculated, the static permittivity would be 33.9 in the plane of a and b and 377 along c, with a mean of 148.", "The lowest optical vibration's kinetic energy is 82% O and 18% Sr, and the highest one's 100% O.", "The structure's symmetry forbids piezoelectricity.", "The remaining notes are on the crystal's structure and ground state.", "The crystal lies 7 meV per atom above another structure of this formula, a measured one (COD 1528398) in space group Pnma."], "on_the_method": {"known_error": "In our tests against measurements, in r²SCAN, electronic permittivities under 5, in transition metals' compounds, were typically 10% off (4 crystals)."}}, "run_times": {"this_property": ["r²SCAN DFPT Γ-point phonons, permittivity and Born charges with their ground state (10 atoms, 4×4×4 k-mesh, further k-points of its own for the field's response): 19 s on 16 vCPUs (Intel Xeon)."]}}